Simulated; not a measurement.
{"formula": "AgCuFeO4", "space_group": "C2/m", "property": "refractive index and optical absorption", "method": {"name": "r²SCAN+U by independent particles, moved to HSE06's gap, without excitons, local fields, phonons or spin–orbit coupling", "program": "dft", "known_error": "We have no test on magnets, and in our tests on 54 other crystals with direct gaps over 1.2 eV, it missed the refractive index measured below the gap by 3% on average."}, "notes": ["HSE06 can hold up moments and open a false gap in a compound that is really a metal, as many with one d electron or a mixed valence are.", "The onsets share the error of HSE06's gap. In our tests on 44 magnetic insulators of 3d metals, HSE06 missed the measured gap, mostly an edge of absorption, by 0.7 eV on average, and was usually too wide.", "The remaining notes are on the crystal's structure and ground state.", "r²SCAN binds monovalent Cu in oxides too weakly against divalent Cu and the metal, by about 0.1 eV for each Cu atom in our test against measurement. So it makes Cu₂O unstable against CuO and Cu, though the real one is stable.", "In our tests on oxides, the gap in r²SCAN with a U missed measured ones by 0.5 eV on average, and was about as often too wide as too narrow.", "r²SCAN+U can choose the wrong magnetic order, or give one to a crystal that really has none."], "caution": "Some of these results are doubtful; see the notes after them.", "structure": {"cell": {"a": 11.475, "b": 5.745, "c": 5.504, "beta": 115.52}, "sites": [["Ag", "4i", 0.4018, 0, 0.6167], ["Cu", "2a", 0, 0, 0], ["Cu", "2c", 0, 0, 0.5], ["Fe", "4e", 0.25, 0.25, 0], ["O", "4i", 0.2441, 0, 0.2157], ["O", "4i", 0.2639, 0, 0.7959], ["O", "8j", 0.0391, 0.2071, 0.7846]], "relaxed_in": "r²SCAN+U (U = 2.5 eV on Fe)", "starting_structure": "a calculated one, made by putting other elements into a structure from the Materials Project or the Crystallography Open Database and relaxing it with the learned potential PET-OMat"}, "values": {"refractive_index_at_long_wavelengths": 3.39, "electronic_permittivity": 11.5, "refractive_index_at_589_nm": 2.86, "refractive_index_at_589_nm_by_polarisation": {"at 6° from a": 2.03, "along b": 3.24, "nearly perpendicular to the ab plane": 3.16}, "birefringence_at_long_wavelengths": 0.99, "birefringence_at_589_nm": 1.215, "abbe_number": null, "onset_of_direct_absorption_at_1_per_μm_eV": 1.19, "onset_above_band_gap_eV": 0.25, "onset_of_direct_absorption_at_10_per_μm_eV": 1.4, "direct_absorption_at_589_nm_per_μm": 52, "efficiency_of_an_ideal_solar_cell_0.5_μm_thick_by_direct_absorption_percent": 23.8}, "ground_state": {"method": "r²SCAN+U", "program": "dft", "energy_above_hull_meV_per_atom": 104, "magnetic_order": "antiferromagnetic"}, "notes_on_the_results": {"notes": ["Every transition is moved up by 0.71 eV, which makes the least direct gap 1.17 eV, as in HSE06. The band gap in HSE06 is 0.93 eV, and without phonons nothing is absorbed between the two.", "The transition across r²SCAN+U's least direct gap is weak: its Kane energy 2|p|²/m is 0.06 eV, as a mean over polarisations. No transition at that point up to 3.0 eV higher has a mean Kane energy of 1 eV.", "Some polarisation reaches 1 per μm at 1.17 eV, and at 1.32 eV all of them do, a spread of 0.15 eV. The first polarisation lies along b and the last at 55° from a, 90° apart.", "Up to 8 eV, the mean ε₂, smoothed by 0.1 eV, has a peak of 18 at 1.9 eV.", "Light of 589 nm lies above the direct gap, so the index there is the real part of a complex one, which we haven't tested and which can change fast with the wavelength. The mean index doesn't rise from 656 nm to 486, where it is 3.89 and 2.28, so it has no Abbe number.", "Sunlight (AM1.5G) offers 51.7 mA/cm² above the band gap of 0.93 eV, of which a film 500 nm thick on a mirror, with no reflection at its front, absorbs 40.4 by direct transitions. With only the radiative loss of a perfect absorber with that gap, a film's efficiency would be 23.8%. That is as uncertain as the absorption near the edge.", "The shift exceeds the gap that it corrects, so the strength of the absorption near the edge is uncertain. Where that absorption is strong, the index is uncertain too, even at long wavelengths. In a magnet one shift for all transitions is crude, and those within an ion's own shell, which colour many such crystals, are missing.", "The remaining notes are on the crystal's structure and ground state.", "The crystal's relaxation began in space group Imma with 14 atoms in the primitive cell, and didn't keep that symmetry."]}, "run_times": {"this_property": ["HSE06 single point with band energies, 2 runs (28 atoms, 24 k-points, bands at 7 k-points, spin-polarised): 82 s to 2.0 min each on 16 vCPUs (AMD EPYC).", "PBEsol+U single point, 2 runs (28 atoms, 15 k-points, spin-polarised): 16 s each on 4 vCPUs (AMD EPYC).", "PBEsol+U search for the lowest filling of the orbitals (28 atoms, 15 k-points, spin-polarised, light settings): 22 s on 4 vCPUs (AMD EPYC).", "r²SCAN+U single point with independent-particle optics (28 atoms, 128 k-points, 64-point k-mesh for the optics, 251 bands, k·p interpolation between the k-points, spin-polarised): 96 s on 16 vCPUs (AMD EPYC).", "r²SCAN+U single point with independent-particle optics (28 atoms, 128 k-points, 1 k-point for the optics, 52 empty bands, spin-polarised): 1.7 min on 16 vCPUs (AMD EPYC).", "Together these used 1.8 vCPU-hours."]}}